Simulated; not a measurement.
{"formula": "C4H16B10", "space_group": "C2/c", "property": "orbital make-up of the electronic states", "method": {"name": "r²SCAN+rVV10, with Löwdin's projections of the states", "program": "our DFT code", "known_error": "In our tests on 61 crystals, our DFT code and VASP agreed within 0.05 eV on a centre and 1 point on a share nine times in ten, but another choice of orbitals often changes a share by 10 to 60% of itself, and typically moves a centre by 0.1 eV, or by 0.3 for an early metal's d and 0.7 for a metal's p."}, "notes": ["Our DFT code projects the states on free atoms' orbitals, made orthogonal by Löwdin's method, and our own script averages over energy, so counts and shares are approximate.", "A shell's centre is the mean energy of the middle 80% of its filled states, over all its element's atoms, and its marks are the means around their 10% and 90% points. Its count includes its share of the bonds, so a formally empty shell has one too.", "Energies are from the valence-band top, and states are counted down to −12 eV, or −17 for C 2p and B 2p. A shell may have gaps between its marks, so its centre is a mean and needn't be a level. Weight in a distant band can pull a mark far out, and the centre too.", "The shares of the highest filled and the lowest empty state are means over any states that are degenerate with them. Those within 0.3 eV can differ, since a flatter band nearby can outweigh that state.", "The rest of the states lies in shells that aren't named, such as most elements' outer s, or in no orbital, as between the atoms.", "The remaining notes are on the crystal's structure and ground state.", "In a crystal of molecules, the gap in r²SCAN+rVV10 was typically 35 to 45% narrower than by G₀W₀ in our tests."], "structure": {"cell": {"a": 14.473, "b": 6.728, "c": 11.276, "beta": 113.63}, "sites": [["C", "8f", 0.0006, 0.0265, 0.3215], ["C", "8f", 0.2, 0.0691, 0.85], ["H", "8f", 0.0009, 0.1182, 0.8635], ["H", "8f", 0.0012, 0.4225, 0.8877], ["H", "8f", 0.1097, 0.193, 0.0886], ["H", "8f", 0.1134, 0.1934, 0.5236], ["H", "8f", 0.1867, 0.4381, 0.3443], ["H", "8f", 0.2025, 0.1531, 0.7685], ["H", "8f", 0.1931, 0.176, 0.9188], ["H", "8f", 0.2272, 0.4949, 0.6028], ["B", "8f", 0.0007, 0.4306, 0.3289], ["B", "8f", 0.0659, 0.2177, 0.1565], ["B", "8f", 0.0681, 0.2176, 0.4108], ["B", "8f", 0.1093, 0.3494, 0.305], ["B", "8f", 0.1116, 0.0854, 0.3059]], "relaxed_in": "r²SCAN+rVV10", "starting_structure": "a measured one from the Crystallography Open Database"}, "values": {"filled_shells": {"C 2p": {"electrons_per_atom": 3.3, "centre_eV": -3.19, "lower_mark_eV": -8.2, "upper_mark_eV": -0.7}, "H 1s": {"electrons_per_atom": 0.9, "centre_eV": -2.89, "lower_mark_eV": -9.1, "upper_mark_eV": -0.4}, "B 2p": {"electrons_per_atom": 2.3, "centre_eV": -2.69, "lower_mark_eV": -9.6, "upper_mark_eV": -0.2}}, "shares_within_0.3_eV_of_the_valence_band_top_percent": {"B 2p": 70, "H 1s": 19, "C 2p": 10, "the rest": 2}, "shares_within_0.3_eV_of_the_conduction_band_bottom_percent": {"B 2p": 58, "C 2p": 29, "H 1s": 4, "the rest": 8}, "shares_of_the_highest_filled_state_percent": {"B 2p": 68, "H 1s": 17, "C 2p": 13, "the rest": 2}, "shares_of_the_lowest_empty_state_percent": {"B 2p": 57, "C 2p": 30, "H 1s": 5, "the rest": 8}}, "ground_state": {"method": "r²SCAN+rVV10", "program": "our DFT code", "energy_above_hull_meV_per_atom": 2, "magnetic_order": "none"}, "notes_on_the_results": {"notes": ["The remaining notes are on the crystal's structure and ground state.", "Its volume ends 6% smaller than in the measured structure from which it began. The calculation leaves out thermal and zero-point expansion."]}, "run_times": {"this_property": ["Our DFT code, r²SCAN+rVV10 single point with density of states (60 atoms, 5×5×5 k-mesh, 10×10×10 k-mesh for the density of states): 2.6 min on 16 vCPUs (AMD EPYC)."]}}